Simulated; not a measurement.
{"formula": "C18H26CuN4O4S2", "space_group": "P-1", "property": "Bader charges", "method": {"name": "r²SCAN+rVV10, with Bader's analysis of the density", "program": "our DFT code", "known_error": "In our tests on over 100 crystals, our DFT code's and VASP's mean charges of an element differed by 0.01 e in the median, and by about 0.3 e at most, in perchlorates, where our DFT code's match a calculation with all the electrons."}, "notes": ["Sites are numbered by element in the order of the structure's list, and are given only where an element's atoms differ by 0.05 e or more.", "A Bader charge is not an oxidation state: in a salt it's usually smaller, and in an alloy it also counts how the atoms share the space.", "Our own script averages the atoms' charges, and gives any maximum of the density on a bond between two like atoms of a non-metal or metalloid to those atoms.", "The remaining notes are on the crystal's structure and ground state.", "Without a U, the gap in r²SCAN+rVV10 of a compound with moments on an open d shell can be several times too narrow.", "r²SCAN+rVV10 can choose the wrong magnetic order, or give one to a crystal that really has none."], "caution": "The crystal's structure or ground state is in some doubt; see the notes after the results.", "structure": {"cell": {"a": 5.476, "b": 7.681, "c": 12.61, "alpha": 75.69, "beta": 86.37, "gamma": 70.91}, "sites": [["N", "2i", 0.1051, 0.7937, 0.921], ["N", "2i", 0.2547, 0.0944, 0.8984], ["H", "2i", 0.0339, 0.269, 0.0749], ["H", "2i", -0.0179, 0.982, 0.7706], ["H", "2i", 0.0653, 0.2001, 0.5988], ["H", "2i", 0.1662, 0.4979, 0.1614], ["H", "2i", 0.3676, 0.1687, 0.5344], ["H", "2i", 0.2663, 0.6904, 0.9583], ["H", "2i", 0.2401, 0.7742, 0.7605], ["H", "2i", 0.1871, 0.0196, 0.5273], ["H", "2i", 0.3827, 0.2637, 0.3283], ["H", "2i", 0.3337, 0.6256, 0.5036], ["H", "2i", 0.3791, 0.0668, 0.7373], ["H", "2i", 0.4449, 0.6042, 0.3269], ["H", "2i", 0.4566, 0.125, 0.1551], ["Cu", "1a", 0, 0, 0], ["C", "2i", 0.0395, 0.303, 0.4242], ["C", "2i", 0.056, 0.4687, 0.2343], ["C", "2i", 0.1717, 0.1658, 0.5265], ["C", "2i", 0.1768, 0.3381, 0.3283], ["C", "2i", 0.1628, 0.8798, 0.8088], ["C", "2i", 0.2088, 0.4358, 0.7653], ["C", "2i", 0.2246, 0.5997, 0.5773], ["C", "2i", 0.3542, 0.98, 0.8178], ["C", "2i", 0.3491, 0.4699, 0.6712], ["O", "2i", 0.2914, 0.3523, 0.9758], ["O", "2i", 0.361, 0.789, 0.1419], ["S", "2i", 0.3652, 0.2627, 0.8842]], "relaxed_in": "r²SCAN+rVV10", "starting_structure": "a measured one from the Crystallography Open Database"}, "values": {"mean_charges_e": {"N": -1.31, "H": 0.1, "Cu": 1.13, "C": 0.04, "O": -1.4, "S": 3.25}, "charges_of_unlike_sites_e": {"N1": -1.12, "N2": -1.5, "H1": 0.45, "H2": 0.04, "H3": 0.03, "H4": 0.09, "H5": 0.02, "H6": 0.43, "H7": 0.02, "H8": 0.02, "H9": 0.04, "H10": 0.03, "H11": 0.01, "H12": 0.08, "H13": 0.03, "C1": -0.01, "C2": -0.02, "C3": -0.02, "C4": -0.04, "C5": 0.34, "C6": -0.2, "C7": -0.05, "C8": 0.35, "C9": -0.04}, "mean_basin_volumes_Å3": {"N": 12.4, "H": 6.1, "Cu": 10.3, "C": 10.0, "O": 16.8, "S": 5.3}}, "ground_state": {"method": "r²SCAN+rVV10", "program": "our DFT code", "energy_above_hull_meV_per_atom": 198, "magnetic_order": "ferromagnetic", "kind_of_order_is_decided_in_this_method": false}, "notes_on_the_results": {"notes": ["The remaining notes are on the crystal's structure and ground state.", "Its volume ends 8% smaller than in the measured structure from which it began. The calculation leaves out thermal and zero-point expansion.", "The magnetic order is undecided, since the lowest states are too close to rank with confidence."]}, "run_times": {"this_property": ["Our DFT code, r²SCAN+rVV10 single point with Bader charges (55 atoms, 96 k-points, spin-polarised): 2.2 min on 16 vCPUs (AMD EPYC)."]}}